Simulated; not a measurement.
{"formula": "Ba4SrAl5Ge", "space_group": "P-6m2", "property": "relaxed structure and formation energy", "method": {"name": "r²SCAN", "program": "dft", "known_error": "On alloys and other crystals with few anions or none in our tests, it missed measured formation enthalpies by 0.05 eV per atom and volumes by 1.5% on average. Its competing phases and elements may have used any of our builds. Put on one zero, their energies agreed within 0.13 meV per atom in nine of ten, but about one magnetic run in fifty ended in another state."}, "notes": ["A learned potential took the relaxation's first steps, and DFT finished it. No distortion of lower symmetry was looked for, except any that an order of spins or orbitals brings, so the crystal may be unstable against one.", "The hull is built from a list of measured and predicted phases of these elements, in the same method. Most of those were relaxed by a learned potential and then loosely by DFT, which in a few left the potential's cell as it was.", "The states at the Fermi level are averaged over about 0.1 eV.", "A label such as Ba1 counts that element's sites, in the structure's order.", "The formation energy is relative to bcc Ba, fcc Sr (ferromagnetic in r²SCAN, unlike the real metal; the moments lower that metal by about 8 meV per Sr atom), fcc Al and diamond Ge.", "Our list of phases has no other structure of this formula, so none was compared."], "structure": {"cell": {"a": 5.95, "c": 10.991}, "sites": [["Ba", "2g", 0, 0, 0.3191], ["Ba", "2h", "1/3", "2/3", 0.1966], ["Sr", "1e", "2/3", "1/3", 0], ["Al", "2i", "2/3", "1/3", 0.319], ["Al", "3k", 0.4905, 0.5095, 0.5], ["Ge", "1a", 0, 0, 0]], "relaxed_in": "r²SCAN", "before_relaxation": {"source": "a calculated one from the Open Quantum Materials Database", "space_group": "P-6m2", "cell": {"a": 6.01, "c": 10.933}, "sites": [["Ba", "2g", 0, 0, 0.3209], ["Ba", "2h", "1/3", "2/3", 0.1972], ["Sr", "1e", "2/3", "1/3", 0], ["Al", "2i", "2/3", "1/3", 0.3184], ["Al", "3k", 0.4882, 0.5118, 0.5], ["Ge", "1a", 0, 0, 0]]}}, "values": {"formation_energy_eV_per_atom": -0.385, "energy_above_hull_meV_per_atom": 13, "cohesive_energy_eV_per_atom": 3.27, "band_gap_eV": 0.0, "states_at_fermi_level_per_eV_per_atom": 0.25, "unenhanced_sommerfeld_coefficient_mJ_per_K2_per_mol_of_atoms": 0.58, "density_g_per_cm3": 4.16, "volume_Å3_per_atom": 30.63, "magnetic_order": "none", "dimensions_of_bonding": 3, "is_polar": false, "nearest_neighbours_Å": {"Al–Al": 2.69, "Ba–Al": 3.43, "Sr–Ge": 3.43}, "neighbours": {"Ba1": "9 Al (3 at 3.43 and 6 at 3.58 Å), 1 Ge at 3.51 Å and 4 Ba (3 at 3.69 and 1 at 3.98 Å)", "Ba2": "6 Al (3 at 3.69 and 3 at 3.71 Å), 4 Ba (3 at 3.69 and 1 at 4.32 Å), 3 Sr at 4.06 Å and 3 Ge at 4.06 Å", "Sr": "3 Ge at 3.43 Å, 2 Al at 3.51 Å and 6 Ba at 4.06 Å", "Al1": "3 Al at 2.69 Å, 6 Ba (3 at 3.43 and 3 at 3.69 Å) and 1 Sr at 3.51 Å", "Al2": "6 Al (2 at 2.69, 2 at 2.81 and 2 at 3.14 Å) and 6 Ba (4 at 3.58 and 2 at 3.71 Å) [icosahedron]", "Ge": "3 Sr at 3.43 Å and 8 Ba (2 at 3.51 and 6 at 4.06 Å)"}, "lowest_mixture_of_other_formulas": [{"formula": "Ba21Al40", "space_group": "P31m", "share_of_atoms": 0.396, "formation_energy_eV_per_atom": -0.298, "structure_is_from": "the Materials Project"}, {"formula": "Ba7Al10", "space_group": "R-3m", "share_of_atoms": 0.331, "formation_energy_eV_per_atom": -0.299, "structure_is_from": "the Materials Project"}, {"formula": "BaSrGe", "space_group": "Pnma", "share_of_atoms": 0.273, "formation_energy_eV_per_atom": -0.663, "structure_is_by_analogy": true}], "energy_above_that_mixture_meV_per_atom": 13}, "notes_on_the_results": {"notes": ["No moments survive from a start with parallel spins."]}, "run_times": {"relaxation_and_ground_state": ["The learned potential PET-MAD, first guess at the structure, which DFT may not use (11 atoms): 15 s on 4 vCPUs (AMD EPYC).", "r²SCAN single point, 4 runs (11 atoms): from 11 s (144 k-points, light settings) to 23 s (144 k-points, spin-polarised, light settings) on 4 vCPUs (AMD EPYC), summing to 70 s.", "r²SCAN relaxation (11 atoms, 196 k-points, 5 steps): 11 s on 16 vCPUs (AMD EPYC).", "r²SCAN single point with band energies (11 atoms, 196 k-points, bands at 84 k-points): 12 s on 16 vCPUs (AMD EPYC).", "Together these used 12 vCPU-minutes."]}}